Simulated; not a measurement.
{"formula": "GdVO4", "space_group": "I4_1/amd", "property": "relaxed structure and ground state", "method": {"name": "PBE", "program": "dft", "in_general": "The crystal is relaxed with density functional theory in a plane-wave PAW code, using PBE, a GGA functional, with spin. DFT starts from a learned potential's guess (PET-MAD or PET-OMat) where that lies near the starting structure, and from the starting structure too where the guess goes far. A few collinear magnetic orders are tried wherever a moment survives, and the relaxation keeps the starting symmetry unless such an order lowers it. All this is at 0 K, for perfectly ordered crystals, without zero-point energy, spin–orbit coupling, a Hubbard U or long-range dispersion forces."}, "values": {"volume_Å3_per_atom": 14.06, "density_g_per_cm3": 5.36, "formation_energy_eV_per_atom": -3.016, "band_gap_eV": 2.96, "least_direct_gap_eV": 2.96, "magnetic_order": "antiferromagnetic", "net_spin_moment_μB_per_formula_unit": 0.0, "largest_atomic_spin_moment_μB": 6.83}, "structure": {"origin_choice": 2, "cell": {"a": 7.278, "c": 6.37}, "sites": [["Gd", "4a", 0, 0.75, 0.125], ["V", "4b", 0, 0.25, 0.375], ["O", "16h", 0, 0.0678, 0.203]], "relaxed_in": "PBE", "starting_structure": "a measured one from the Crystallography Open Database", "before_relaxation": {"space_group": "I4_1/amd", "origin_choice": 2, "cell": {"a": 7.19, "c": 6.33}, "sites": [["Gd", "4a", 0, 0.75, 0.125], ["V", "4b", 0, 0.25, 0.375], ["O", "16h", 0, 0.06, 0.225]]}}, "measured": ["Measured at an unlisted temperature: a = 7.190 Å and c = 6.330 Å (Milligan and Vernon, Journal of Physical Chemistry 56, 145, 1952; COD 1527824). The relaxed volume is 3.1% larger. In the measured cell, the relaxed fractional coordinates put every atom within 0.15 Å of its measured place."], "notes_on_the_results": {"notes": ["Relaxed GdVO₄: space group I4_1/amd, 12 atoms in the primitive cell, 14.06 Å³ per atom, 5.36 g/cm³", "Neighbours: Gd has 8 O (4 at 2.37 and 4 at 2.47 Å) [distorted GdO₈ triangular dodecahedron]. V has 4 O at 1.72 Å [VO₄ tetrahedron, angles 101 to 114°]. O has 1 V at 1.72 Å and 2 Gd at 2.37 and 2.47 Å. The shortest Gd–V distance is 3.19 Å, Gd–Gd 3.97 Å and V–V 3.97 Å.", "DFT ends in this structure both from the starting structure and from a learned potential's guess.", "Formation energy: −3.016 eV per atom, from hcp Gd (space group P6_3/mmc, antiferromagnetic in PBE, unlike the real metal), bcc V (space group Im-3m) and O₂ molecules.", "Magnetism: antiferromagnetic, with no net moment. Spins are opposed in all of the Gd–Gd pairs at 3.97 Å. The spins form alternating (110) layers, 2.6 Å apart. The moments within atomic spheres, whose radii are about 0.4 of each atom's shortest bond and so grow with it, are Gd ±6.83 μB.", "This is the lowest state found from six collinear starts. On the structure relaxed from parallel spins, rougher runs with fewer k-points give the states these energies in meV per Gd, by the share of Gd–Gd pairs that are opposed: this order (all at 3.97 Å, all at 6.01 Å and none at 6.05 Å), −2.0; 3/4 at 3.97 Å, 1/4 at 6.01 Å and half at 6.05 Å, −1.5; half at 3.97 Å, half at 6.01 Å and half at 6.05 Å, −1.0; half at 3.97 Å, half at 6.01 Å and all at 6.05 Å, −0.9; parallel, 0. With the full k-points, and relaxed only where that promised a gain, this state lies 2.0 meV per Gd below parallel spins. Relaxing this order promised next to no gain, so its structure is the one to which the parallel start relaxed. The list leaves out further states, from −0.6 up.", "Band gap (PBE): 2.96 eV, direct, at Γ."]}, "run_times": {"this_calculation": ["PBE single point, 10 runs (spin-polarised): from 5 s (12 atoms, 32 k-points, light settings) to 15 s (12 atoms, 6×6×6 k-mesh) on 4 vCPUs (AMD EPYC), summing to 89 s.", "PBE relaxation, 2 runs (12 atoms, spin-polarised, 6 steps): 10 s (32 k-points) and 20 s (4×4×4 k-mesh) on 4 vCPUs (AMD EPYC).", "PBE single point with band energies, 3 runs (12 atoms, 6×6×6 k-mesh, spin-polarised): from 14 s (bands at 10 k-points) to 25 s (bands at 60 k-points) on 4 vCPUs (AMD EPYC), summing to 54 s.", "Together these used 12 vCPU-minutes."]}}